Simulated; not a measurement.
{"formula": "NaH3Se2O6", "space_group": "P2_1/c", "property": "the gap in a hybrid that is tuned to an exact condition in this crystal", "method": {"name": "an optimally tuned hybrid, starting from the crystal as relaxed in r²SCAN", "program": "Our DFT code; Quantum ESPRESSO 7.5 and the patched development version 8.0dev_s227 for the tuning; Wannier90 4.0.3", "run_in": "an optimally tuned hybrid with spin–orbit coupling", "in_general": "It is a PBE-based variant of Wing et al.'s hybrid (arXiv:2012.03278). Exact exchange has a share 1/ε∞ at long range. At short range it is tuned until removing an electron from a valence Wannier function costs its level's depth. Elements beyond Ni bring spin–orbit coupling. On 16 simple solids' measured cells, ours missed measured gaps by 0.13 eV on average, 0.4 at worst, allowing for omitted zero-point motion. Quantum ESPRESSO gives the energies, Wannier90 the function, pydefect the images' term and our DFT code the bands. Our own scripts find the share and the function's level and spread, and take spin–orbit coupling and off-mesh edges from a simpler hybrid.", "caveats": ["With r²SCAN's permittivity in place of a hybrid's, this version's gaps lay 0.1 eV under the published method's on average in 16 solids, and 0.3 eV under at most.", "In the real crystal, each H lies in one of two places at random. Here a third of them lie midway between those places, and the rest in one of them."]}, "notes": ["The crystal as relaxed in r²SCAN was calculated, with no atom moved, in a hybrid based on PBE whose share of exact exchange changes smoothly with the distance between electrons, from one value to another, and is half-way at 1.3 Å. That distance, set by a range parameter of 0.2 per bohr, is held fixed. Quantum ESPRESSO and Wannier90 tuned the share, and our DFT code gave the bands.", "The share at short range was tuned on a Wannier function of the topmost isolated valence bands (9 per formula unit). Of the functions nearest to O, which make up 82% of the levels near the valence top, it had the highest mean level in a first trial. Its centre is 0.50 Å from O, and its spread is 3.04 Å².", "This is the gap of a rigid lattice. Zero-point motion narrows MgO's by 0.5 eV and LiF's by 1.2 (Miglio et al., arXiv:2011.12765; Engel et al., arXiv:2205.04265)."], "structure": {"cell": {"a": 5.804, "b": 4.853, "c": 11.564, "beta": 118.19}, "sites": [["Na", "2a", 0, 0, 0], ["H", "2b", 0.5, 0, 0], ["H", "4e", 0.2774, 0.0424, 0.6653], ["Se", "4e", 0.3274, 0.6195, 0.832], ["O", "4e", 0.1463, 0.7089, 0.1936], ["O", "4e", 0.332, 0.6741, 0.4531], ["O", "4e", 0.3519, 0.2099, 0.6415]], "relaxed_in": "r²SCAN", "starting_structure": "a calculated one from the Materials Cloud three-dimensional crystals database, as copied in the data set Massive Atomic Diversity"}, "values": {"band_gap_by_the_optimally_tuned_hybrid_in_eV": 7.34, "excess_of_the_least_direct_gap_over_the_band_gap_by_the_optimally_tuned_hybrid_in_eV": 0.17, "tuned_share_of_exact_exchange_at_short_range_in_%": 30.8, "spread_of_the_Wannier_function_that_it's_tuned_on_in_Å²": 3.04}, "notes_on_the_results": {"notes": ["At long range the share is 35.9%, the inverse of the electronic permittivity, which by perturbation theory in r²SCAN is 2.79, the mean of the principal values 2.69, 2.75 and 2.92.", "In exact theory, taking an electron out of the highest filled level costs just that level's depth. A solid's bands are too spread out to show whether a hybrid obeys this, so it is asked of the function. In a cell of 96 atoms, with 0.71 eV added for the hole's periodic images, taking the electron out cost 0.09 eV more than the depth at a share of 28%, and 0.09 eV less than the depth at a share of 34%. A straight line through those gives the tuned share, 30.8%. An error of a tenth in the images' term would move that by 2.4 points.", "Band gap in the tuned hybrid, with spin–orbit coupling: 7.34 eV, indirect, from the zone-boundary point k = (0, 0.5, 0.5) to a point near k = (0.5, 0.2, 0). The least direct gap is 7.50 eV, at a point near k = (0.5, 0.24, 0). Without the coupling the band gap is the same. Here k is in the reciprocal axes of the conventional cell."]}, "run_times": {"this_calculation": ["Our DFT code, r²SCAN DFPT permittivity and Born charges with their ground state (24 atoms, 36 k-points, further k-points of its own for the field's response): 28 s on 16 vCPUs (Intel Xeon).", "pydefect, image-charge correction: 3 s on 4 vCPUs (AMD EPYC).", "Our DFT code, PBE-based global hybrid single point with band energies (24 atoms, 16 k-points, bands at 6 k-points): 99 s on 16 vCPUs (Intel Xeon).", "Our DFT code, range-separated hybrid single point (24 atoms, 16 k-points): 62 s on 16 vCPUs (Intel Xeon).", "Our DFT code, r²SCAN+SOC single point with band energies (24 atoms, 24 k-points, with a search for the band edges over many further k-points): 9 s on 16 vCPUs (AMD EPYC).", "Our DFT code, PBE-based global hybrid+SOC single point with band energies (24 atoms, 16 k-points, bands at 3 k-points): 2.5 min on 32 vCPUs (AMD EPYC)."]}}